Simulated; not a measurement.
{"material": "amorphous Al₄₅Si₂₈Sr₂₇ oxide", "nominal_atomic_percent": {"Al": 17.96, "O": 60.08, "Si": 11.18, "Sr": 10.78}, "how_its_cells_were_made": "The learned potential PET-MAD-S 1.6 cooled 6 melts of about 100 atoms (starting temperature 3900 to 4200 K) at 86 to 93 K/ps, with its pressure corrected to DFT's, to 45% of their starting temperature, and then to 300 K in a few ps. VASP, in r²SCAN+rVV10 without spin, then relaxed each glass's atoms and volume at 0 K. Springs kept the hot anions from pairing. So fast a quench leaves more disorder than a real glass has, and the composition may really crystallise or unmix.", "cell": "Number 3 of 6. One cell's values scatter about the glass's.", "atoms_in_the_cell": {"Al": 18, "O": 59, "Si": 11, "Sr": 10}, "structure": {"method": "A learned potential's quench, last relaxed in r²SCAN+rVV10 by our DFT code.", "cubic_cell_side_angstrom": 10.987, "positions_angstrom": {"Al": [[4.33, 2.34, 0.98], [2.81, 3.43, 3.58], [4.75, 0.58, 3.03], [4.39, 10.2, 0.86], [2.51, 8.17, 0.24], [10.49, 6.24, 5.4], [9.93, 6.34, 8.44], [10.01, 0.47, 4.66], [7.74, 7.13, 4.36], [4.8, 5.85, 10.89], [2.98, 9.38, 3.94], [3.07, 1.35, 5.82], [7.32, 6.89, 9.54], [5.57, 10.46, 5.26], [0.04, 9.1, 3.92], [3.65, 6.55, 2.65], [7.99, 10.18, 3.68], [6.87, 3.93, 10.98]], "O": [[4.09, 1.65, 7.2], [6.41, 5.46, 10.19], [5.74, 3.01, 5.67], [6.27, 10.96, 3.71], [2.38, 7.2, 1.68], [7.69, 3.85, 1.55], [5.3, 8.86, 5.73], [6.22, 0.36, 6.58], [4.98, 6.27, 1.59], [4.07, 9.96, 2.58], [1.44, 4.35, 10.88], [3.94, 0.21, 4.73], [6.21, 8.0, 8.72], [7.79, 2.71, 10.16], [8.85, 2.87, 7.6], [10.56, 4.86, 9.15], [3.51, 4.99, 3.44], [3.87, 2.22, 2.74], [7.94, 8.79, 4.77], [8.76, 6.04, 5.25], [5.51, 9.7, 10.63], [10.95, 6.63, 7.04], [2.28, 9.21, 5.65], [8.21, 6.1, 8.27], [1.65, 0.69, 6.57], [10.83, 1.98, 4.75], [3.13, 2.34, 10.72], [10.83, 10.08, 5.54], [3.87, 9.41, 8.5], [3.81, 7.7, 4.01], [0.17, 4.58, 5.16], [8.39, 0.36, 5.06], [9.88, 7.79, 1.06], [7.98, 6.82, 2.64], [10.95, 7.38, 4.12], [1.01, 7.86, 10.42], [2.68, 2.9, 5.22], [4.03, 7.53, 10.31], [3.75, 4.91, 9.82], [5.15, 0.8, 1.2], [5.3, 3.71, 0.74], [1.47, 9.74, 3.15], [2.77, 9.93, 0.23], [9.34, 1.66, 1.63], [9.68, 7.86, 9.33], [0.98, 9.64, 7.96], [6.36, 2.53, 8.13], [8.12, 0.52, 8.76], [7.83, 9.41, 2.02], [1.17, 3.43, 2.94], [10.06, 4.13, 0.67], [0.08, 2.28, 9.88], [10.3, 10.05, 10.82], [7.54, 7.68, 0.08], [9.91, 10.34, 3.25], [6.09, 6.49, 4.8], [9.62, 3.83, 3.19], [4.01, 6.59, 6.47], [2.24, 3.37, 8.45]], "Si": [[5.68, 1.86, 6.82], [4.8, 7.39, 5.34], [10.96, 3.43, 4.04], [1.21, 10.1, 6.47], [8.24, 7.92, 1.48], [7.91, 2.1, 8.65], [2.66, 3.73, 9.95], [4.95, 8.72, 9.44], [10.48, 8.48, 10.6], [10.95, 3.8, 10.32], [9.16, 3.23, 1.72]], "Sr": [[3.82, 4.28, 6.91], [2.24, 7.61, 7.89], [0.31, 5.96, 1.94], [0.19, 2.89, 7.31], [0.47, 0.4, 1.37], [6.03, 4.59, 3.1], [2.51, 0.38, 9.05], [8.2, 9.77, 7.12], [7.96, 0.1, 0.14], [7.5, 4.57, 6.63]]}}, "density": {"method": "The volume that VASP's r²SCAN+rVV10 gave after the learned potential's quench.", "known_error": "It was 4% from the measured density (root mean square) in 45 oxide glasses and dense films.", "g_per_cm3": 3.27}, "thermal_conductivity": {"method": "Calculated by the harmonic theory of Allen and Feldman, in r²SCAN+rVV10 without spin, by our plane-wave PAW DFT code. That relaxed the cell's atoms again at its volume, to 0.003 eV/Å, and found its force constants by perturbation theory, at 500 eV and Γ. They were interpolated to 4×4×4 wavevectors, with the long-ranged forces of the Born charges. A mode's diffusivity sums its couplings to the others by the heat flux, and we gave that sum's delta function a Gaussian's standard deviation of 1.4 meV, which is four spacings of the lower half of the modes. The modes have Bose–Einstein statistics, and the structure is frozen at every temperature. Anharmonicity, the long free paths of sound waves, any electrons' heat and a film's interfaces are left out.", "known_error": "It usually reads low, and it failed its check on films. For about 55 bulk oxide glasses at room temperature, it gave a median 0.8 of the measured value, and 0.65 to 1.1 for eight in ten. About a quarter of those were measured as diffusivities, which we multiplied by our own heat capacities. For 19 oxide and nitride films the median was 0.8 too, but that range was 0.5 to 1.6, and it predicted the changes between one laboratory's films no better than assuming none. In–Zn and In–Ga–Zn oxides read 0.45 to 0.75, and no oxide of Hf or Zr could be checked. Other temperatures are nearly unchecked, and the cold values can be much lower still, as Si₃N₄'s was at 100 K.", "cautions": ["Some of these results are doubtful; see the notes after them."], "at_300_k_w_per_m_k": 0.821, "along_x_y_and_z_at_300_k_w_per_m_k": [0.904, 0.864, 0.694], "by_temperature_w_per_m_k": {"100 K": 0.436, "150 K": 0.588, "200 K": 0.692, "250 K": 0.766, "300 K": 0.821, "400 K": 0.894, "500 K": 0.937, "600 K": 0.965}, "notes_on_the_results": {"cautions": ["In this cell, some interpolated modes away from Γ are imaginary, and are left out."]}}, "dielectric_response": {"method": "Perturbation theory in r²SCAN+rVV10 by our DFT code, on a shifted 2×2×2 mesh, with the ions' part from the harmonic modes at Γ. One soft mode can dominate that part in a cell.", "known_error": "These weren't themselves checked against measurements. In 356 oxide cells both constants were a median 2% above those of a method in VASP, whose static constant erred by about 25% against measured oxides. That one was 1.6 to 1.8 times too high for five of nine films with much La or Zr, and only 0.4 to 0.6 of the four highest measured constants, those of Nb₂O₅, SrTa₂O₆, LaLuO₃ and a bismuth borate.", "electronic_dielectric_constant": 2.65, "static_dielectric_constant": 14.0, "mean_born_charges_e": {"Al": 2.6, "O": -1.77, "Si": 3.02, "Sr": 2.46}}, "run_times": ["r²SCAN+rVV10 relaxation, perturbation theory with a field and Allen–Feldman sums in our DFT code (98 atoms): 394 s on 16 vCPUs (AMD EPYC)."]}